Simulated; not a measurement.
{"property": "capture of carriers at a defect's level", "host": "wurtzite GaN", "formula": "GaN", "space_group": "P6_3mc", "defect": "Li on a site of Ga next to Li on a site of Ga", "symbol": "Li_Ga–Li_Ga", "level": "(-2/-3)", "series": ["Capture at the levels of Li_Ga–Li_Ga in wurtzite GaN", "Capture at the (-2/-3) level of Li_Ga in wurtzite GaN, alone and with a neighbouring defect"], "method": "Every value is calculated by DFT, and not measured, in our plane-wave PAW DFT code. Each is under its method's name: the screened hybrid HSE06; DD-r²SCAN, which is r²SCAN with a share of 1/ε∞ = 0.184 of unscreened exact exchange; the middle-range hybrid HISS; or plain r²SCAN, whose gap is too narrow. The cell has 156 sites, on r²SCAN's lattice, with one mean-value k-point and smooth cutoffs centred on 480 eV (HSE06 and HISS) and 510 eV (DD-r²SCAN and r²SCAN). Each charge's start came from a search of many sites, shapes and spins in r²SCAN and HSE06, on an earlier build. HSE06 relaxed those starts. To find two states that a downhill path joins, one charge's structure is then given the other charge and relaxed. Each method relaxed both states at those spins, and followed each along the line through the minima, with closed shells kept unpolarised. Lower electronic states were searched for at both minima's structures, and not at the other points. The points take a looser SCF tolerance than the default, which moved a test's energy by under 0.2 meV. Where the carrier leaves its orbital on the defect, the difference of the two curves is extended as a straight line. Levels have Kumagai and Oba's correction (Phys. Rev. B 89, 195205), and count from that method's own band edges. The ions beyond the cell are added, as a second vibration that a point charge displaces, to the relaxation energies, Huang–Rhys factors, light, barriers and cross-sections. Cross-sections follow Alkauskas, Yan and Van de Walle (Phys. Rev. B 90, 075202), on each method's anharmonic curves. All take HSE06's electron–phonon coupling with the bands within 26 meV of the edge, uncorrected for the cell's charge, and a point charge's Sommerfeld factor at HSE06's harmonic mean mass. That analysis is by our own code. There is no spin–orbit coupling, dispersion term, vibrational entropy or narrowing of the gap by vibrations.", "lab_check": {"result": "This kind missed most of the marks that were set before it was compared with measurements. Only its levels passed. The figures are HSE06's, mostly for Si, Ge and GaN, and no gate oxide or silicon nitride was checked.", "levels": "Passed in HSE06 and DD-r²SCAN, and missed in the other two. 55 of 57 were found, and missed by 0.13 eV on average (10% of the gap), and by up to 0.67. DD-r²SCAN's missed by 0.13, HISS's by 0.18 and r²SCAN's by 0.28. Differences within a host missed by 0.14 eV, which is 90% of their mean size, though those over 0.2 eV had the right sign in 93% of pairs. The only three in oxides (Ga₂O₃ and ZnO) were all about 0.4 eV too shallow (34 to 71% of their depth). HSE06's gaps of GaN and AlN are 8% too narrow, and the other hybrids' 5 to 16% too wide. Oxides' gaps may be further off.", "relaxation_energies": "Missed. 20 were too large by 0.17 eV on average (53% of the measured mean), as an offset and not a factor, and the other hybrids' were larger still. In GaN about 0.07 eV of that comes from how the measured ones are defined. Changes within a host were good to 28%, and those over 0.1 eV had the right sign in 96% of pairs. Ten phonon energies were 37% too low, largely as they leave out the ions beyond the cell.", "light": "Missed. All 16 energies were too low, by 0.45 eV on average (17%; DD-r²SCAN's missed by 12% and HISS's by 11%) and by up to 1.3 in ZnO, though changes over 0.2 eV within a host all had the right sign. Ten widths in GaN were within 11% on average, but their order was unreliable.", "cross_sections": "Missed badly. 30 of 44 got a value. The 16 that release under three times their relaxation energy were off by a median factor of 10, and by up to 10⁵. The other 14 were off by a median factor of about 6,000, and by up to 10¹⁰ or more, nearly all too low, as were all 7 at attractive centres.", "barriers": "Missed. The cross-sections' own had a value for only 11, which missed by 0.02 eV on average, or as much as their size. Of the 16 classical barriers on the curves, 8 were under 0.1 eV, and the rest were 0.12 to 2.3 eV. So a high barrier or a small cross-section here doesn't show that the real capture is slow."}, "known_error": "A random sample, of 69 levels of 25 defects, was repeated in HSE06 in a cell about twice as large, at one k-point. In gaps over 2 eV the levels moved by 0.3% of the gap on average, the relaxation energies by 1.5% of their mean and the barriers by 5% of theirs. In narrower gaps those were 1.3%, 7% and 27%, the last mostly in a few cases. Cross-sections typically moved under twofold, but at worst by over 10⁵ (in Ge). By the later, fuller set of those repeats, about one in nine distances between the minima, and one in seven Huang–Rhys factors, moved by 10% or more. Searching 26 crossings in all coordinates changed their barriers by about 20% of their mean, and lowered 5 by over 0.1 eV. In a small cell, VASP's HSE06 repeated 172 sums of the two relaxation energies to 0.3% of their mean in the wider gaps, and to 0.5% in the narrower. In one more it ended in another electronic state, and was 55% higher. A barrier that rests on an extended curve is rough. Searching 61 defects again, with three times the random moves, found a lower state at 7 of their 183 stable charges (4%).", "definitions": "Q is the mass-weighted distance along the straight line from the higher charge's minimum (x = 0) to the lower's (x = 1). A charge's relaxation energy is its energy at the other's structure above its own minimum. Its phonon energy is from the cell's curvature along Q about that minimum, and its Huang–Rhys factor counts the phonons in its relaxation. A barrier on the curves is the least classical energy at which the two states meet, with the carrier at its band's edge. Tunnelling or a crossing off the line can make a real activation energy far lower, and a repulsive centre's field adds to it. Marcus's is (released − λ)²/4λ, for the mean relaxation energy λ, where the two are within twofold. A capture is inverted if it releases more than the final charge's relaxation energy. Light's energies are vertical ones, between the level and that band's edge. They're given where they lie in the gap and both charges keep the carrier on the defect, and don't show that it glows. A width is at half height, for a Gaussian. It takes one vibration along the line for all those in the cell, and so is narrower than they would give wherever soft and stiff ones both take part. A cross-section is for direct capture by many phonons alone, into one final structure, and is the coefficient over √(3kT/m), with the density-of-states mass. It leaves out capture through excited or hydrogen-like states, other vibrations, Auger capture and light, so a real one can be far larger. The carrier is taken to be in its band, though many oxides trap holes by themselves. A host's atom between the sites, with an empty site beside it, has sometimes just swung aside by about 1 Å, with its bonds whole. A small v is a vacancy.", "notes_with_values_in_HSE06_unless_they_name_another_method": ["Some of these results are doubtful; see the notes after them."], "band_gap_eV": {"HSE06": 3.21, "DD-r²SCAN": 3.69, "HISS": 4.06, "r²SCAN": 2.36}, "level_above_valence_band_eV": {"HSE06": 1.41, "DD-r²SCAN": 1.69, "HISS": 1.83, "r²SCAN": 0.95}, "distance_between_the_minima_u½Å": {"HSE06": 1.78, "DD-r²SCAN": 1.83, "HISS": 1.92, "r²SCAN": 0.6}, "longest_move_of_an_atom_Å": {"HSE06": 0.21, "DD-r²SCAN": 0.22, "HISS": 0.25, "r²SCAN": 0.04}, "part_of_each_relaxation_energy_from_ions_beyond_the_cell_eV": 0.14, "states": [{"charge": -2, "net_spin_μB": 2, "structure_in_HSE06": "One Li lies on a 4-fold site of Ga, with 4 N at 1.92 to 2.36 Å. One Li lies on a 4-fold site of Ga, with 4 N at 1.98 to 2.16 Å. Those two atoms are 3.23 Å apart.", "relaxation_is_a_rough_one_from_an_extended_curve_in": "HSE06 and DD-r²SCAN", "relaxation_energy_eV": {"HSE06": 0.58, "DD-r²SCAN": 0.67, "HISS": 0.82, "r²SCAN": 0.19}, "phonon_energy_meV": {"HSE06": 36, "DD-r²SCAN": 37, "HISS": 39, "r²SCAN": 33}, "Huang_Rhys_factor": {"HSE06": 14.0, "DD-r²SCAN": 16.0, "HISS": 19.0, "r²SCAN": 3.0}}, {"charge": -3, "net_spin_μB": 1, "structure_in_HSE06": "One Li lies on a 4-fold site of Ga, with 4 N at 1.99 to 2.09 Å. One Li lies on a 4-fold site of Ga, with 4 N at 1.99 to 2.08 Å. Those two atoms are 3.19 Å apart.", "relaxation_energy_eV": {"HSE06": 0.79, "DD-r²SCAN": 0.83, "HISS": 0.92, "r²SCAN": 0.22}, "phonon_energy_meV": {"HSE06": 45, "DD-r²SCAN": 45, "HISS": 46, "r²SCAN": 42}, "Huang_Rhys_factor": {"HSE06": 16.0, "DD-r²SCAN": 17.0, "HISS": 19.0, "r²SCAN": 3.3}}], "electron_capture": {"reaction": "Li_Ga–Li_Ga(-2) + e⁻ → Li_Ga–Li_Ga(-3)", "centre": "repulsive", "energy_released_eV": {"HSE06": 1.81, "DD-r²SCAN": 2.0, "HISS": 2.23, "r²SCAN": 1.41}, "barrier_rests_on_an_extended_curve_in": "HSE06, DD-r²SCAN and r²SCAN", "Marcus's_barrier_eV": {"HSE06": 0.46, "DD-r²SCAN": 0.51, "HISS": 0.52, "r²SCAN": 1.8}, "emitted_light_eV": {"HSE06": 1.02, "DD-r²SCAN": 1.16, "HISS": 1.3, "r²SCAN": 1.2}, "its_width_at_0_K_eV": {"HSE06": 0.47, "DD-r²SCAN": 0.48, "HISS": 0.5, "r²SCAN": 0.31}, "absorbed_light_that_frees_the_carrier_eV": {"HISS": 3.05, "r²SCAN": 1.6}, "direct_multiphonon_cross_section_at_300_K_cm²": {"HSE06": 2.6e-23, "DD-r²SCAN": 4.6e-24, "HISS": 1e-24, "r²SCAN": "under 1e-24"}, "its_range_among_the_hybrids_in_decades": 1.4, "in_HSE06": {"coupling_eV_per_u½Å": 0.0054, "coupling_taken_at": "Li_Ga–Li_Ga(-2)", "Sommerfeld_factor_at_300_K": 0.0017, "coefficient_at_300_K_cm³_per_s": 6.9e-16, "cross_section_cm²": {"150 K": "under 1e-24", "450 K": 2.7e-22}, "its_activation_energy_near_300_K_eV": 0.15}}, "hole_capture": {"reaction": "Li_Ga–Li_Ga(-3) + h⁺ → Li_Ga–Li_Ga(-2)", "centre": "attractive", "energy_released_eV": {"HSE06": 1.41, "DD-r²SCAN": 1.69, "HISS": 1.83, "r²SCAN": 0.95}, "barrier_rests_on_an_extended_curve_in": "HSE06, DD-r²SCAN and HISS", "barrier_on_the_curves_eV": {"HSE06": "0.3 to 0.4, by where the extension begins"}, "Marcus's_barrier_eV": {"HSE06": 0.19, "DD-r²SCAN": 0.29, "HISS": 0.26, "r²SCAN": 0.69}, "emitted_light_eV": {"HISS": 1.01, "r²SCAN": 0.76}, "its_width_at_0_K_eV": {"HISS": 0.44, "r²SCAN": 0.28}, "absorbed_light_that_frees_the_carrier_eV": {"HSE06": 2.2, "DD-r²SCAN": 2.53, "HISS": 2.76, "r²SCAN": 1.17}, "doubts_on_the_cross_section": "An attractive centre often captures much faster through its hydrogen-like states.", "direct_multiphonon_cross_section_at_300_K_cm²": {"DD-r²SCAN": 5.8e-17, "HISS": 2e-16, "r²SCAN": 9.5e-18}, "its_range_among_the_hybrids_in_decades": 0.5, "in_HSE06": {"coupling_eV_per_u½Å": 0.04, "coupling_taken_at": "Li_Ga–Li_Ga(-2)", "Sommerfeld_factor_at_300_K": 35.0}}, "agreement_between_methods": {"the_level_lies": {"in the gap's lower half": "HSE06, DD-r²SCAN, HISS and r²SCAN"}, "the_lower_barrier_on_the_curves_is": {"the electron's": "DD-r²SCAN", "neither, within 0.05 eV or both too high": "HISS", "the hole's": "r²SCAN"}, "the_electron's_capture_is": {"inverted": "HSE06, DD-r²SCAN, HISS and r²SCAN"}, "the_hole's_capture_is": {"inverted": "HSE06, DD-r²SCAN, HISS and r²SCAN"}, "range_of_λ_among_the_hybrids_as_percent_of_its_mean": 25}, "atoms_in_HSE06": {"orbital_that_takes_the_carrier": "By Löwdin's projections at x = 0.5 and one k-point, which can make like atoms differ, it has 62% on N7 (mostly p) and 6% on N8 (mostly p), and 6% on the half of the atoms that is furthest from the defect.", "bonds_and_near_distances_that_change_most_Å_from_-2_to_-3": ["N7–Li1 2.365 → 2.002", "N2–Li1 1.966 → 2.086", "N2–Li2 2.160 → 2.084", "N1–Li1 1.923 → 1.992", "N4–Li1 1.989 → 2.057", "N7–Ga1 1.953 → 1.889"], "columns": "atom | place at x = 0, in Å from the defect's middle | move to x = 1, in Å | moments at x = 0 and 1, in μB | Bader charges likewise", "nearest_atoms": ["Li1 | 1.61 0.00 -0.10 | 0.01 0.00 0.21 | 0.04 0.02 | 0.87 0.87", "Li2 | -1.61 0.00 0.10 | 0.04 0.00 0.01 | 0.02 0.02 | 0.87 0.87", "N1 | 1.62 1.86 -0.59 | 0.00 -0.01 -0.01 | 0.02 0.00 | -1.75 -1.74", "N2 | 0.08 -1.11 -0.64 | -0.06 0.01 -0.02 | 0.77 0.76 | -1.30 -1.29", "N3 | -1.56 1.85 -0.61 | 0.00 0.01 0.00 | 0.00 0.00 | -1.74 -1.74", "N4 | 3.24 -1.04 -0.58 | 0.01 -0.01 -0.02 | 0.05 0.03 | -1.73 -1.72", "N5 | -1.58 -0.09 2.09 | 0.01 0.00 0.02 | 0.00 0.00 | -1.74 -1.74", "N7 | 1.62 -0.09 2.26 | 0.00 0.00 -0.15 | 0.70 0.00 | -1.29 -1.74", "Ga1 | -0.06 -1.02 2.63 | 0.08 0.05 -0.02 | 0.02 0.00 | 1.68 1.68", "Ga2 | 3.26 -1.04 2.65 | -0.09 0.05 -0.02 | 0.02 0.00 | 1.69 1.68", "N8 | 0.03 -1.02 4.62 | -0.01 0.00 0.01 | 0.04 0.00 | -1.68 -1.70"]}, "curves_in_HSE06": {"columns": "x | Q in u½Å | the cell's energy in eV above its own minimum, of Li_Ga–Li_Ga(-2) | of Li_Ga–Li_Ga(-3). Brackets mark a point that the curve leaves out, as one charge's electrons are changing their state there or before it, and a dash one that wasn't obtained.", "points": ["-2.29 | -4.07 | 2.590 | –", "-1.67 | -2.97 | 1.393 | –", "-1.09 | -1.94 | 0.598 | (2.189)", "-0.53 | -0.95 | 0.145 | 1.441", "0.00 | 0.00 | 0.000 | 0.649", "0.25 | 0.45 | 0.031 | 0.377", "0.50 | 0.89 | 0.120 | 0.173", "0.75 | 1.34 | 0.252 | 0.045", "1.00 | 1.78 | (0.356) | 0.000", "1.45 | 2.58 | (0.545) | 0.163", "1.84 | 3.28 | – | 0.639", "2.20 | 3.91 | – | 1.452", "2.53 | 4.50 | – | 2.668"]}, "host_crystal": {"primitive_cell_Å": ["3.1839 0.0000 0.0000", "-1.5920 2.7574 0.0000", "0.0000 0.0000 5.1846"], "supercell_matrix": [[3, -1, 1], [-2, -3, 2], [1, -2, -2]], "nearest_image_Å": 12.6, "means_over_directions_in_r²SCAN": {"optical_permittivity": 5.43, "static_permittivity": 9.95, "mean_longitudinal_optical_phonon_meV": 91}, "masses_of_one_band_and_valley_in_HSE06": {"electron": {"density_of_states": 0.2, "harmonic_mean": 0.2}, "hole": {"density_of_states": 1.4, "harmonic_mean": 0.51}}}, "notes_on_the_results": {"notes_with_values_in_HSE06_unless_they_name_another_method": ["Li_Ga–Li_Ga(-2) is never the lowest charge (a negative U), by at least 0.17 eV: -1 and -3 are equal at 1.58 eV from the valence band's edge.", "In the search for starts this pair at -2 and -3 lay above its separated parts at every Fermi level, so there it isn't bound, and would last only while they can't move.", "In r²SCAN the carrier moves to other atoms on the way to the valence band, and the curves follow it. Its first orbital might give a lower barrier."]}, "run_times": ["HSE06 relaxation and search for lower electronic states in our DFT code, 3 runs (156 atoms): 24 to 36 s each on one H100.", "HSE06 in our DFT code: both charges' relaxations, the points of both curves, and the searches for lower electronic states (156 atoms): 211 s on one H100.", "HSE06 relaxation of the perfect supercell, and band edges in the primitive cell, in our DFT code (156 atoms): 19 s on one H200.", "HSE06 electron–phonon couplings with the band edges in our DFT code (156 atoms): 170 s on one H100.", "DD-r²SCAN in our DFT code: both charges' relaxations, the points of both curves, and the searches for lower electronic states (156 atoms): 295 s on one H100.", "DD-r²SCAN relaxation of the perfect supercell, and band edges in the primitive cell, in our DFT code (156 atoms): 17 s on one H200.", "HISS in our DFT code: both charges' relaxations, the points of both curves, and the searches for lower electronic states (156 atoms): 311 s on one H100.", "HISS relaxation of the perfect supercell, and band edges in the primitive cell, in our DFT code (156 atoms): 28 s on one H200.", "r²SCAN in our DFT code: both charges' relaxations, the points of both curves, and the searches for lower electronic states (156 atoms): 1,265 s on 32 vCPUs (AMD EPYC 9755).", "r²SCAN relaxation of the perfect supercell, and band edges in the primitive cell, in our DFT code (156 atoms): 12 s on one H200."]}